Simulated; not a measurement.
{"formula": "Ba2Mg5In3", "space_group": "P-4m2", "property": "relaxed structure and formation energy", "method": {"name": "r²SCAN", "program": "dft", "known_error": "On alloys and other crystals with few anions or none in our tests, it missed measured formation enthalpies by 0.05 eV per atom and volumes by 1.5% on average. Its competing phases and elements may have used any of our builds. Put on one zero, their energies agreed within 0.13 meV per atom in nine of ten, but about one magnetic run in fifty ended in another state."}, "notes": ["A learned potential took the relaxation's first steps, and DFT finished it. No distortion of lower symmetry was looked for, except any that an order of spins or orbitals brings, so the crystal may be unstable against one.", "The hull is built from a list of measured and predicted phases of these elements, in the same method. Most of those were relaxed by a learned potential and then loosely by DFT, which in a few left the potential's cell as it was.", "The states at the Fermi level are averaged over about 0.1 eV.", "A label such as Mg1 counts that element's sites, in the structure's order.", "The formation energy is relative to bcc Ba, hcp Mg and tetragonal In."], "structure": {"cell": {"a": 4.824, "c": 13.146}, "sites": [["Ba", "2g", 0, 0.5, 0.2661], ["Mg", "1a", 0, 0, 0], ["Mg", "1b", 0.5, 0.5, 0], ["Mg", "1c", 0.5, 0.5, 0.5], ["Mg", "2g", 0, 0.5, 0.8556], ["In", "1d", 0, 0, 0.5], ["In", "2g", 0, 0.5, 0.6335]], "relaxed_in": "r²SCAN", "before_relaxation": {"source": "a calculated one from the Alexandria database", "space_group": "P-4m2", "cell": {"a": 4.873, "c": 13.034}, "sites": [["Ba", "2g", 0, 0.5, 0.2641], ["Mg", "1a", 0, 0, 0], ["Mg", "1b", 0.5, 0.5, 0], ["Mg", "1c", 0.5, 0.5, 0.5], ["Mg", "2g", 0, 0.5, 0.8575], ["In", "1d", 0, 0, 0.5], ["In", "2g", 0, 0.5, 0.6341]]}}, "values": {"formation_energy_eV_per_atom": -0.259, "energy_above_hull_meV_per_atom": 86, "cohesive_energy_eV_per_atom": 2.24, "band_gap_eV": 0.0, "states_at_fermi_level_per_eV_per_atom": 0.52, "unenhanced_sommerfeld_coefficient_mJ_per_K2_per_mol_of_atoms": 1.23, "density_g_per_cm3": 4.02, "volume_Å3_per_atom": 30.59, "magnetic_order": "none", "dimensions_of_bonding": 3, "is_polar": false, "nearest_neighbours_Å": {"Mg–In": 2.92, "In–In": 2.98, "Mg–Mg": 3.07, "Ba–In": 3.66}, "neighbours": {"Ba": "6 In (4 at 3.66 and 2 at 3.91 Å) and 10 Mg (4 at 3.77, 2 at 3.91 and 4 at 4.25 Å)", "Mg1 and Mg2": "8 Mg at 3.07 to 3.41 Å and 4 Ba at 4.25 Å", "Mg3": "8 In (4 at 2.98 and 4 at 3.41 Å) and 4 Ba at 3.91 Å [distorted cuboctahedron]", "Mg4": "1 In at 2.92 Å, 4 Mg at 3.07 Å and 4 Ba at 3.77 Å", "In1": "4 In at 2.98 Å, 4 Mg at 3.41 Å and 4 Ba at 3.91 Å [distorted cuboctahedron]", "In2": "3 Mg (1 at 2.92 and 2 at 2.98 Å), 2 In at 2.98 Å and 4 Ba at 3.66 Å"}, "lowest_mixture_of_other_formulas": [{"formula": "BaMg2In2", "space_group": "I4/mmm", "share_of_atoms": 0.618, "formation_energy_eV_per_atom": -0.421, "structure_is_from": "the Materials Project"}, {"formula": "Ba2Mg17", "space_group": "R-3m", "share_of_atoms": 0.224, "formation_energy_eV_per_atom": -0.068, "structure_is_from": "the Materials Project"}, {"formula": "BaMgIn", "space_group": "P4/nmm", "share_of_atoms": 0.159, "formation_energy_eV_per_atom": -0.439, "structure_is_from": "Alexandria"}], "energy_above_that_mixture_meV_per_atom": 86}, "notes_on_the_results": {"notes": ["Another structure of this formula, one from Alexandria in space group Ibam, lies 45 meV per atom below the crystal. That structure has a formation energy of −0.304 eV per atom and 30.2 Å³ per atom, and is listed with 20 atoms in its primitive cell. On its own mesh of k-points, that structure's gap is zero in r²SCAN.", "No moments survive from a start with parallel spins."]}, "run_times": {"relaxation_and_ground_state": ["The learned potential PET-MAD, first guess at the structure, which DFT may not use (10 atoms): 9 s on 4 vCPUs (AMD EPYC).", "r²SCAN single point, 4 runs (10 atoms): from 15 s (100 k-points, light settings) to 44 s (300 k-points) on 4 vCPUs (Intel Xeon), summing to 1.9 min.", "r²SCAN relaxation (10 atoms, 128 k-points, 5 steps): 15 s on 16 vCPUs (Intel Xeon).", "r²SCAN single point with band energies (10 atoms, 144 k-points, bands at 102 k-points): 26 s on 16 vCPUs (Intel Xeon).", "Together these used 19 vCPU-minutes."]}}